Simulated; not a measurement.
{"formula": "GdTaO4", "space_group": "I4_1/a", "property": "relaxed structure and formation energy", "method": {"name": "r²SCAN", "program": "dft", "known_error": "On oxides and halides in our tests, it missed measured formation enthalpies by 0.07 eV per atom and volumes by 1% on average. Its competing phases and elements may have used one too. Put on one zero, their energies agreed within 0.13 meV per atom in nine of ten, but about one magnetic run in fifty ended in another state."}, "notes": ["A learned potential took the relaxation's first steps, and DFT finished it. No distortion of lower symmetry was looked for, except any that an order of spins or orbitals brings, so the crystal may be unstable against one.", "The values with spin–orbit coupling rest on a further run, with no atom moved and the spins started along c. All the others leave it out.", "The hull is built from a list of measured and predicted phases of these elements, in the same method. Most of those were relaxed by a learned potential and then loosely by DFT, which in a few left the potential's cell as it was.", "In our tests the cohesive energies of 22 transition metals missed by 0.4 eV per atom on average, and a compound carries its elements' errors in proportion.", "The formation energy is relative to ferromagnetic hcp Gd, bcc Ta and O₂ molecules.", "In a wide-gap oxide of Ti, V, Nb, Ta, Mo or W, the gap in r²SCAN is typically 0 to 15% below the measured edge of absorption, by our tests.", "r²SCAN can choose the wrong magnetic order, or give one to a crystal that really has none."], "caution": "Some of these results are doubtful; see the notes after them.", "structure": {"origin_choice": 2, "cell": {"a": 5.25, "c": 11.115}, "sites": [["Gd", "4a", 0, 0.25, 0.125], ["Ta", "4b", 0, 0.25, 0.625], ["O", "16f", 0.175, 0.0033, 0.7146]], "relaxed_in": "r²SCAN", "before_relaxation": {"source": "a guess, made by putting other elements into another crystal's structure, and relaxing or resizing it with learned potentials", "space_group": "I4_1/a", "origin_choice": 2, "cell": {"a": 5.235, "c": 11.185}, "sites": [["Gd", "4a", 0, 0.25, 0.125], ["Ta", "4b", 0, 0.25, 0.625], ["O", "16f", 0.1756, 0.0025, 0.7145]]}}, "values": {"formation_energy_eV_per_atom": -3.496, "energy_above_hull_meV_per_atom": 16, "cohesive_energy_eV_per_atom": 7.39, "band_gap_eV": 4.89, "gap_is_direct": false, "least_direct_gap_eV": 5.08, "density_g_per_cm3": 8.72, "volume_Å3_per_atom": 12.77, "magnetic_order": "antiferromagnetic", "kind_of_order_is_decided_in_this_method": true, "net_moment_μB_per_formula_unit": 0.0, "formation_energy_with_spin_orbit_eV_per_atom": -3.493, "band_gap_with_spin_orbit_eV": 4.82, "dimensions_of_bonding": 3, "is_polar": false, "nearest_neighbours_Å": {"Ta–O": 1.87, "Gd–O": 2.38}, "neighbours": {"Gd": "8 O (4 at 2.38 and 4 at 2.41 Å) [GdO₈ triangular dodecahedron]", "Ta": "4 O at 1.87 Å [TaO₄ tetrahedron, angles 106 to 116°]", "O": "1 Ta at 1.87 Å and 2 Gd at 2.38 and 2.41 Å"}, "shortest_distances_of_other_pairs_Å": {"Gd–Ta": 3.71, "Gd–Gd": 3.82, "Ta–Ta": 3.82}, "lowest_mixture_of_other_formulas": [{"formula": "GdTa3O9", "space_group": "P2_1/m", "share_of_atoms": 0.542, "formation_energy_eV_per_atom": -3.294, "structure_is_from": "the Materials Project"}, {"formula": "Gd3TaO7", "space_group": "C222_1", "share_of_atoms": 0.458, "formation_energy_eV_per_atom": -3.632, "structure_is_from": "the Materials Project"}], "energy_above_that_mixture_meV_per_atom": -47}, "measured": ["Measured on GdTaO4 (C2/c): saturation moment per atom 1.147 μB (powder, saturating magnetisation at 2 K and 9 T).", "Measured on GdTaO4 (P2/c): volume 12.61 Å³/atom (diffraction)."], "notes_on_the_results": {"notes": ["The lowest orders that were compared lie within 1 meV per magnetic atom of each other, so in this method the crystal would order only below about 10 K, if at all, unless other pairs of spins couple more strongly.", "In a separate calculation of its elastic constants at 0 K, a strain lowered the structure's energy, so it came out mechanically unstable. These values are for it undistorted.", "The crystal lies 16 meV per atom above another structure of this formula, one from the Materials Project in space group P2/c. That structure has a formation energy of −3.512 eV per atom and 12.6 Å³ per atom, and is listed with 12 atoms in its primitive cell. On its own mesh of k-points, that structure's gap is 4.5 eV in r²SCAN (a full calculation may find another magnetic order, and a gap that differs by about 1 eV). The Materials Project or the COD lists a sample in that space group.", "The relaxed crystal is itself among the listed phases, one built by analogy with a form of NdTaO₄.", "The band gap is indirect, from the zone-boundary point k = (0, 0, 1) to the zone-boundary point k = (0.5, 0.5, 0). The least direct gap lies at a point near k = (0, 0, 0.78). Here k is in the reciprocal axes of the conventional cell."]}, "run_times": {"relaxation_and_ground_state": ["The learned potential PET-OMat, first guess at the structure, which DFT may not use (12 atoms): 10 s on 4 vCPUs (AMD EPYC).", "r²SCAN single point, 8 runs (12 atoms, spin-polarised): from 7 s (72 k-points, light settings) to 26 s (245 k-points) on 4 vCPUs (AMD EPYC), summing to 93 s.", "r²SCAN single point, 4 runs (24 atoms, spin-polarised, light settings): from 8 s to 11 s (both of those: 36 k-points) on 16 vCPUs (AMD EPYC), summing to 38 s.", "r²SCAN relaxation (12 atoms, 75 k-points, spin-polarised, 5 steps): 7 s on 16 vCPUs (AMD EPYC).", "r²SCAN single point with band energies, 2 runs (12 atoms, 245 k-points, spin-polarised): 10 s (bands at 24 k-points) and 18 s (bands at 82 k-points) on 16 vCPUs (AMD EPYC).", "r²SCAN single point with band energies (12 atoms, 36 k-points, bands at 10 k-points, spin-polarised): 22 s on 4 vCPUs (Intel Xeon).", "r²SCAN+SOC single point with band energies (12 atoms, 36 k-points, bands at 10 k-points): 83 s on 4 vCPUs (AMD EPYC).", "Together these used 33 vCPU-minutes."]}}